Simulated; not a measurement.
{"formula": "NdGaO3", "space_group": "Pnma", "property": "relaxed structure and formation energy", "method": {"name": "r²SCAN", "program": "our DFT code", "known_error": "On compounds of trivalent lanthanides with 4f in the core in our tests, it missed measured volumes by 1.5% and five formation enthalpies by 0.1 eV per atom on average. Its competing phases and elements may have used any of our builds. Put on one zero, their energies agreed within 0.13 meV per atom in nine of ten, but about one magnetic run in fifty ended in another state."}, "notes": ["A learned potential took the relaxation's first steps, and DFT finished it. No distortion of lower symmetry was looked for, except any that an order of spins or orbitals brings, so the crystal may be unstable against one.", "The hull is built from a list of measured and predicted phases of these elements, in the same method. Most of those were relaxed by a learned potential and then loosely by DFT, which in a few left the potential's cell as it was.", "A label such as O1 counts that element's sites, in the structure's order.", "The formation energy is relative to double hcp Nd, α-Ga and O₂ molecules.", "Nd is calculated as trivalent, with its 4f electrons held in the core, so their moment and levels are left out. Its PAW file is pslibrary's, regenerated with an added f projector that was set by agreement with VASP.", "Holding 4f in the core leaves false steps in formation energy from one lanthanide to the next. In our tests against measurement, and relative to La₂O₃, the sesquioxides in plain r²SCAN are bound too weakly by 0.4 eV for each Pr, 0.25 for Nd and 0.1 for Sm, and too strongly by up to 0.1 for Tb to Er and 0.2 for Tm. Gd's and Lu's, with 4f in the valence, are 0.15 and 0.2 too weak on that scale. The steps are smaller in alloys. The energy above the hull mostly cancels these steps. A frozen 4f shell overstates the lanthanides' contraction. In our r²SCAN tests against measured cells, insulators' volumes were typically 2% too large with Pr or Nd and 1 to 2% too small with Dy to Tm, against 0.5% too large with Y, La or Lu.", "The gap in r²SCAN is usually too narrow, but the 4f levels that are left out, above all Pr's and Tb's, can really lie inside a wide gap, and make the real one narrower still."], "values": {"formation_energy_eV_per_atom": -2.927, "energy_above_hull_meV_per_atom": 0, "band_gap_eV": 4.57, "gap_is_direct": false, "least_direct_gap_eV": 4.69, "density_g_per_cm3": 7.52, "volume_Å3_per_atom": 11.57, "magnetic_order_without_4f_moments": "none", "dimensions_of_bonding": 3, "is_polar": false, "nearest_neighbours_Å": {"Ga–O": 1.98, "Nd–O": 2.36}, "neighbours": {"Nd": "8 O at 2.36 to 2.73 Å [2 more O at 3.11 to 3.14 Å]", "Ga": "6 O (4 at 1.98 and 2 at 1.99 Å) [GaO₆ octahedron]", "O1": "2 Ga at 1.98 Å (154° apart) and 2 Nd at 2.36 and 2.47 Å", "O2": "2 Ga at 1.98 and 1.99 Å (154° apart) and 3 Nd (1 at 2.40, 1 at 2.57 and 1 at 2.73 Å)"}, "shortest_distances_of_other_pairs_Å": {"Nd–Ga": 3.17, "Nd–Nd": 3.79, "Ga–Ga": 3.86}, "lowest_mixture_of_other_formulas": [{"formula": "Nd3Ga5O12", "space_group": "Ia-3d", "share_of_atoms": 0.667, "formation_energy_eV_per_atom": -2.744, "structure_is_from": "the Materials Project"}, {"formula": "Nd3GaO6", "space_group": "Cmc2_1", "share_of_atoms": 0.333, "formation_energy_eV_per_atom": -3.293, "structure_is_from": "the Materials Project"}], "energy_above_that_mixture_meV_per_atom": 0}, "measured": ["Measured at an unlisted temperature: a = 5.495 Å, b = 7.687 Å and c = 5.418 Å (Vasylechko et al., Journal of Alloys and Compounds 297, 46, 2000; COD 1522094). The relaxed volume is 1.1% larger. In the measured cell, the relaxed fractional coordinates put every atom within 0.03 Å of its measured place.", "The measured magnetic order is antiferromagnetic, by neutron diffraction, on a powder, at low temperature (Marti et al., Physical Review B, 1995). The calculation holds the 4f electrons of Nd in the core, and so leaves out their moments.", "The measured ordered moment of its Nd atoms is about 1.1 μB, below about 1 K, by neutron diffraction, on a powder (Marti et al., Physical Review B, 1995). The calculation holds the 4f electrons of Nd in the core, and so leaves out their moments.", "The measured Néel temperature is 0.97 K (quoted by Hiraishi et al., arXiv:2511.07747, 2025). The calculation holds the 4f electrons of Nd in the core, and so leaves out their moments.", "The measured direction of the moments is along the 7.7 Å axis (quoted by Hiraishi et al., arXiv:2511.07747, 2025). The calculation holds the 4f electrons of Nd in the core, and so leaves out their moments.", "The measured bulk modulus is 177 GPa, from the unit cell's compression (quoted by Ardit, Journal of Physics and Chemistry of Solids, 2015).", "A real order can be non-collinear, or repeat over a longer distance than any of the few arrangements that are calculated.", "Measured: band gap 3.8 eV (single crystal).", "Measured: density 7.561 g/cm³ (perovskite, from unit-cell volume).", "Measured: density 7.57 g/cm³ (orthorhombic, single crystal).", "Measured: smallest direct gap 6.29 eV (generalized ellipsometry).", "Measured: volume 11.44 Å³/atom (diffraction)."], "structure": {"cell": {"a": 5.516, "b": 7.721, "c": 5.433}, "sites": [["Nd", "4c", 0.0445, 0.25, 0.4893], ["Ga", "4a", 0, 0, 0], ["O", "4c", 0.4823, 0.25, 0.5802], ["O", "8d", 0.2117, 0.543, 0.7126]], "relaxed_in": "r²SCAN", "before_relaxation": {"source": "a measured one from the Crystallography Open Database", "space_group": "Pnma", "cell": {"a": 5.495, "b": 7.687, "c": 5.418}, "sites": [["Nd", "4c", 0.0427, 0.25, 0.4909], ["Ga", "4a", 0, 0, 0], ["O", "4c", 0.4819, 0.25, 0.5803], ["O", "8d", 0.2092, 0.5426, 0.7098]]}}, "notes_on_the_results": {"notes": ["Through its 8 O, Nd shares faces with 2 Ga, edges with 4 Nd and 4 Ga, and corners with 6 Nd and 2 Ga. Through its 6 O, Ga shares faces with 2 Nd, edges with 4 Nd, and corners with 2 Nd and 6 Ga (Ga–O–Ga 154°).", "Learned potentials relaxed some other structures of this formula and put them higher, and DFT didn't calculate them, so one may still be lower. The nearest are in space groups R-3c, P6_3cm and Pm-3m, and are estimated to lie about 15, 105 and 1200 meV per atom higher.", "The relaxed crystal is itself among the listed phases, one from the Materials Project, and the Materials Project or the COD lists a sample in its space group.", "No moments survive from a start with parallel spins.", "The band gap is indirect, from the zone-boundary point k = (0.5, 0, 0.5) to Γ. The least direct gap lies at Γ. Here k is in the reciprocal axes of the conventional cell."]}, "run_times": {"relaxation_and_ground_state": ["The learned potential PET-OMat, first guess at the structure, which DFT may not use (20 atoms): 8 s on 4 vCPUs (AMD EPYC).", "Our DFT code, r²SCAN single point, 2 runs (20 atoms): 20 s (180 k-points) and 21 s (36 k-points, spin-polarised) on 4 vCPUs (Intel Xeon).", "Our DFT code, r²SCAN relaxation (20 atoms, 36 k-points, 5 steps): 15 s on 4 vCPUs (Intel Xeon 6975P-C).", "Our DFT code, r²SCAN single point with band energies, 2 runs (20 atoms, 36 k-points): 5 s (bands at 15 k-points) and 15 s (bands at 72 k-points) on 4 vCPUs (AMD EPYC).", "Together these used 5.6 vCPU-minutes."]}}